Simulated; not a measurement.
{"formula": "Ca3Ag3AsP2", "space_group": "P-62m", "property": "orbital make-up of the electronic states", "method": {"name": "r²SCAN, with Löwdin's projections of the states", "program": "our DFT code", "known_error": "In our tests on 61 crystals, our DFT code and VASP agreed within 0.05 eV on a centre and 1 point on a share nine times in ten, but another choice of orbitals often changes a share by 10 to 60% of itself, and typically moves a centre by 0.1 eV, or by 0.3 for an early metal's d and 0.7 for a metal's p."}, "notes": ["Our DFT code projects the states on free atoms' orbitals, made orthogonal by Löwdin's method, and our own script averages over energy, so counts and shares are approximate.", "A shell's centre is the mean energy of the middle 80% of its filled states, over all its element's atoms, and its marks are the means around their 10% and 90% points. Its count includes its share of the bonds, so a formally empty shell has one too.", "Energies are from the Fermi level, and states are counted down to −12 eV, or −17 for As 4s, As 4p and P 3p. A shell may have gaps between its marks, so its centre is a mean and needn't be a level. Weight in a distant band can pull a mark far out, and the centre too.", "Densities of states are of both spins, and are converged to about 5%, except beside narrow peaks and in dips. Those at the Fermi level are averaged over about 0.1 eV, so beside a steep edge they take in its tail.", "The rest of the states lies in shells that aren't named, such as most elements' outer s, or in no orbital, as between the atoms. Most metals' empty p shells aren't projected on, so their neighbours' counts and shares take in part of that weight.", "The empty d shell of Ca is projected on for the shares, and not for the counts.", "The d shell of Ca is wide enough to take in part of the neighbours' states, so its weight at the Fermi level can be too high."], "caution": "The crystal's structure or ground state is in some doubt; see the notes after the results.", "structure": {"cell": {"a": 7.087, "c": 4.22}, "sites": [["Ca", "3f", 0.4159, 0, 0], ["Ag", "3g", 0.7419, 0, 0.5], ["As", "1a", 0, 0, 0], ["P", "2d", "1/3", "2/3", 0.5]], "relaxed_in": "r²SCAN", "starting_structure": "a calculated one from the Open Quantum Materials Database"}, "values": {"filled_shells": {"Ag 4d": {"electrons_per_atom": 9.9, "centre_eV": -5.39, "lower_mark_eV": -6.1, "upper_mark_eV": -4.0}, "As 4s": {"electrons_per_atom": 1.8, "centre_eV": -11.46, "lower_mark_eV": -11.9, "upper_mark_eV": -6.5}, "As 4p": {"electrons_per_atom": 4.6, "centre_eV": -3.24, "lower_mark_eV": -6.2, "upper_mark_eV": -1.3}, "P 3p": {"electrons_per_atom": 4.7, "centre_eV": -3.05, "lower_mark_eV": -5.7, "upper_mark_eV": -1.6}}, "states_at_the_fermi_level_per_eV_per_atom": 0.003, "mean_states_per_eV_per_atom_in_ranges_from_the_fermi_level": {"−1.5 to 0 eV": 0.15, "−0.3 to 0 eV": 0.006, "0 to 0.3 eV": 0.005, "0 to 1.5 eV": 0.25}, "shares_at_the_fermi_level_percent": {"As 4p": 31, "P 3p": 16, "Ca 3d": 15, "Ag 4d": 10, "As 4s": 7, "the rest": 21}, "states_at_the_fermi_level_per_eV_per_atom_of_its_element": {"Ca 3d": 0.001, "Ag 4d": 0.001, "As 4s": 0.002, "As 4p": 0.009, "P 3p": 0.002}}, "ground_state": {"method": "r²SCAN", "program": "our DFT code", "energy_above_hull_meV_per_atom": 0, "magnetic_order": "none"}, "notes_on_the_results": {"notes": ["Within 1.5 eV of the Fermi level the density of states, per eV and atom and averaged over about 0.1 eV, is highest (1.03) at the upper end of that range. Within 1.5 eV of the Fermi level it is lowest (0.002) at −0.05 eV.", "The remaining notes are on the crystal's structure and ground state.", "The ground state's bands, in r²SCAN, touch or overlap only slightly, and that functional can close a real gap."]}, "run_times": {"this_property": ["Our DFT code, r²SCAN single point with density of states, 2 runs (9 atoms, 175 k-points, 1,936-point k-mesh for the density of states): 63 to 69 s each on 4 vCPUs (AMD EPYC).", "Of these, the runs added for the analysis of the shells (methods run: r²SCAN) used 4.2 vCPU-minutes.", "Of these, the runs added for the analysis of the Fermi level (methods run: r²SCAN) used 4.6 vCPU-minutes.", "A calculation may also rest on runs that weren't added for it."]}}